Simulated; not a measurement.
{"formula": "Cs2Li3GaO4", "space_group": "Ibam", "property": "band gap", "method": {"name": "HSE06, without phonons or spin–orbit coupling, but for the values that name the coupling", "program": "dft"}, "notes": ["HSE06's band edges were sought on its k-mesh, at points where the ground state's bands lie at or near their edges, and where its own levels pointed to a narrower gap. So a place that symmetry doesn't fix is usually taken from those bands, and is only rough.", "Coordinates of k are in the reciprocal axes of the conventional cell."], "structure": {"cell": {"a": 5.021, "b": 9.987, "c": 11.854}, "sites": [["Cs", "8j", 0.2394, 0.1276, 0], ["Li", "4a", 0, 0, 0.25], ["Li", "8g", 0, 0.2404, 0.25], ["Ga", "4b", 0.5, 0, 0.25], ["O", "16k", 0.2329, 0.3822, 0.1765]], "relaxed_in": "r²SCAN", "starting_structure": "a calculated one from the Materials Project"}, "values": {"band_gap_eV": 5.51, "gap_type": "indirect, but nearly direct", "valence_top_at": "near k = (0.36, 0.3, 0)", "conduction_bottom_at": "Γ", "least_direct_gap_eV": 5.54, "least_direct_gap_at": "Γ", "band_gap_with_spin_orbit_eV": 5.51}, "ground_state": {"method": "r²SCAN", "program": "dft", "energy_above_hull_meV_per_atom": 0, "band_gap_eV": 4.63, "magnetic_order": "none"}, "notes_on_the_results": {"notes": ["Spin–orbit coupling doesn't change the gap in r²SCAN on this structure, and so is taken not to change HSE06's."], "on_the_method": {"known_error": "In our tests on crystals other than halides to which it gave 4 to 6 eV, HSE06 missed 14 measured band gaps by 0.4 eV on average, nearly always too narrow, and 28 edges of absorption by as much, either way."}}, "run_times": {"this_property": ["HSE06 single point with band energies (20 atoms, 24 k-points, bands at 2 k-points): 21 s on 16 vCPUs (AMD EPYC).", "r²SCAN+SOC single point with band energies (20 atoms, 45 k-points, with a search for the band edges over many further k-points): 13 s on 16 vCPUs (AMD EPYC).", "Together these used 9.1 vCPU-minutes.", "Of these, the runs added for a study of the band edges with spin–orbit coupling (methods run: r²SCAN+SOC) used 3.5 vCPU-minutes.", "A calculation may also rest on runs that weren't added for it."]}}